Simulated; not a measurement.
{"formula": "Pd8PtAl2", "space_group": "C2/m", "property": "electric field gradients and quadrupole couplings", "method": {"name": "r²SCAN", "program": "our DFT code", "known_error": "These runs use's own PAW data, which differ from the ground state's."}, "notes": ["The gradients are for atoms at rest. Vzz is the tensor's principal value of largest size. A coupling is the size of eQVzz/h, for the isotope's tabulated quadrupole moment Q (Stone, IAEA, INDC(NDS)-0833, 2021). A site's number counts its element's sites in the structure's order.", "Spin–orbit coupling is left out, which can move the gradients at and beside Pt. In our tests it moved some heavy elements' by next to nothing, and Bi's in Bi₂Se₃ by over half.", "We haven't compared a gradient at Pt with measurement, so the known error doesn't cover it."], "caution": "Some of these results are doubtful; see the notes after them.", "values": {"sites": {"Pd1": {"Vzz_1e21_V_per_m2": -2.99, "asymmetry": 0.73, "isotope": "105Pd", "quadrupole_coupling_size_MHz": 47.7, "highest_NQR_line_MHz": 13.2}, "Pd2": {"Vzz_1e21_V_per_m2": 2.26, "asymmetry": 0.86, "isotope": "105Pd", "quadrupole_coupling_size_MHz": 36.0, "highest_NQR_line_MHz": 9.74}, "Pd3": {"Vzz_1e21_V_per_m2": 3.08, "asymmetry": 0.62, "isotope": "105Pd", "quadrupole_coupling_size_MHz": 49.1, "highest_NQR_line_MHz": 13.8}, "Pd4": {"Vzz_1e21_V_per_m2": -2.79, "asymmetry": 0.96, "isotope": "105Pd", "quadrupole_coupling_size_MHz": 44.5, "highest_NQR_line_MHz": 11.9}, "Pt": {"Vzz_1e21_V_per_m2": -10.0, "asymmetry": 0.1, "Vzz_axis": "at 47° to its shortest bond (to Pd)"}, "Al": {"Vzz_1e21_V_per_m2": 0.32, "asymmetry": 0.41, "isotope": "27Al", "quadrupole_coupling_size_MHz": 1.12, "highest_NQR_line_MHz": 0.326}}}, "structure": {"cell": {"a": 13.963, "b": 3.927, "c": 6.078, "beta": 104.69}, "sites": [["Pd", "4i", 0.0918, 0, 0.4505], ["Pd", "4i", 0.183, 0, 0.9111], ["Pd", "4i", 0.2721, 0, 0.3651], ["Pd", "4i", 0.4559, 0, 0.2637], ["Pt", "2a", 0, 0, 0], ["Al", "4i", 0.3632, 0, 0.8176]], "relaxed_in": "r²SCAN", "starting_structure": "a calculated one from the Alexandria database"}, "ground_state": {"method": "r²SCAN", "program": "our DFT code", "energy_above_hull_meV_per_atom": 27, "magnetic_order": "none"}, "notes_on_the_results": {"notes": ["By Löwdin's projections in our DFT code, Pt's d orbitals hold 9.02 electrons, and dxy + dx²−y² − (dxz + dyz)/2 − dz² is −0.02, with z along the axis of Vzz. These counts move charge from anions to cations, so they compare only between sites with like neighbours, and to about 0.03 electron. A positive imbalance makes Vzz more positive, but uneven p orbitals, which aren't counted, often outweigh it.", "The gradient at Pd1, Pd2, Pd3, Pd4 and Pt is what is left of large parts that cancel. In our repeats of gradients over 0.3 × 10²¹ V/m² that passed our other checks, our DFT code's and VASP's sizes differed by over a quarter at 3 of 36 sites of Pd.", "At Pd1, Pd2, Pd3, Pd4 and Al, a coarser mesh of k-points may change the gradient by up to a quarter, or by 0.04 × 10²¹ V/m² where it is small.", "Where the asymmetry is near 1, Vzz's sign and axis say little."]}, "run_times": {"this_property": ["Our DFT code, r²SCAN single point with electric field gradients (11 atoms, 1,280 k-points): 42 s on 16 vCPUs (Intel Xeon).", "Our DFT code, r²SCAN single point with electric field gradients on a coarser k-mesh as a check (11 atoms, 600 k-points): 68 s on 4 vCPUs (Intel Xeon).", "Our DFT code, r²SCAN single point (11 atoms, 600 k-points): 17 s on 16 vCPUs (AMD EPYC).", "Together these used 20 vCPU-minutes."]}}